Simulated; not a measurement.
{"formula": "NaGa4I5", "space_group": "I4/m", "property": "effective masses", "method": {"name": "r²SCAN+rVV10 without spin–orbit coupling or phonons, as the bare bands' conductivity masses, averaged over each edge's carriers at 300 K", "program": "The DFT code and BoltzTraP2 26.3.1", "known_error": "In our tests against HSE06 with spin–orbit coupling, r²SCAN's mean masses were 8% off for the electrons of 12 semiconductors and 13% off for the holes of nine, which were mostly too light."}, "notes": ["A carrier's mass is the harmonic mean over directions.", "The distance to the next band is the least at one k-point, among the states within 0.1 eV of the edge.", "Spin–orbit coupling on its heavy atoms can change the masses markedly.", "Coordinates of k are in the reciprocal axes of the conventional cell.", "The remaining notes are on the crystal's structure and ground state.", "The gap of a halide in r²SCAN+rVV10 is typically 25 to 35% too narrow, by our tests."], "values": {"electron_mass_mₑ": 0.34, "electron_masses_by_direction_mₑ": {"in the ab plane": 0.4, "along c": 0.26}, "electron_density_of_states_mass_mₑ": 0.88, "effective_density_of_conduction_states_at_300_K_per_cm3": 2.1e+19, "conduction_bottom_at": "zone-boundary point k = (0.5, 0, 0.5)", "distance_to_the_next_conduction_band_eV": 0.41, "hole_mass_mₑ": 0.47, "hole_masses_by_direction_mₑ": {"in the ab plane": 0.65, "along c": 0.31}, "hole_density_of_states_mass_mₑ": 1.6, "effective_density_of_valence_states_at_300_K_per_cm3": 5.2e+19, "valence_top_at": "zone-boundary point k = (0.5, 0, 0.5)", "distance_to_the_next_valence_band_eV": 0.31}, "structure": {"cell": {"a": 10.264, "c": 6.487}, "sites": [["Na", "2a", 0, 0, 0], ["Ga", "8h", 0.201, 0.3969, 0], ["I", "2b", 0, 0, 0.5], ["I", "8h", 0.0992, 0.7057, 0]], "relaxed_in": "r²SCAN+rVV10", "starting_structure": "a calculated one from the Alexandria database"}, "ground_state": {"method": "r²SCAN+rVV10", "program": "dft", "energy_above_hull_meV_per_atom": 100, "magnetic_order": "none"}, "run_times": {"this_property": ["r²SCAN+rVV10 single point with band energies (10 atoms, 32 k-points, bands at 28 k-points): 17 s on 4 vCPUs (Intel Xeon).", "r²SCAN+rVV10 single point with band energies, 5 runs (10 atoms, 32 k-points): from 16 s (bands at 260 k-points) to 22 s (bands at 320 k-points) on 16 vCPUs (Intel Xeon), summing to 1.7 min.", "BoltzTraP2, band interpolation and Boltzmann transport (10 atoms, 6 bands, 671 irreducible k-points): 16 s on 4 vCPUs (AMD EPYC).", "Together these used 29 vCPU-minutes."]}}